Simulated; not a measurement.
{"formula": "BaMgPd", "space_group": "Pnma", "property": "Bader charges", "method": {"name": "r²SCAN, with Bader's analysis of the density", "program": "our DFT code", "known_error": "In our tests on over 100 crystals, our DFT code's and VASP's mean charges of an element differed by 0.01 e in the median, and by about 0.3 e at most, in perchlorates, where our DFT code's match a calculation with all the electrons."}, "notes": ["A Bader charge is not an oxidation state: in a salt it's usually smaller, and in an alloy it also counts how the atoms share the space.", "Our own script averages the atoms' charges, and gives any maximum of the density on a bond between two like atoms of a non-metal or metalloid to those atoms.", "Electrons between the atoms, as in an electride, count as an atom's unless the density has a maximum there."], "caution": "The crystal's structure or ground state is in some doubt; see the notes after the results.", "values": {"mean_charges_e": {"Ba": 1.09, "Mg": 1.14, "Pd": -2.23}, "mean_basin_volumes_Å3": {"Ba": 29.4, "Mg": 12.1, "Pd": 41.7}}, "structure": {"cell": {"a": 7.925, "b": 4.54, "c": 9.251}, "sites": [["Ba", "4c", 0.0333, 0.25, 0.1797], ["Mg", "4c", 0.127, 0.25, 0.5512], ["Pd", "4c", 0.2865, 0.25, 0.8915]], "relaxed_in": "r²SCAN", "starting_structure": "a calculated one from the Alexandria database"}, "ground_state": {"method": "r²SCAN", "program": "our DFT code", "energy_above_hull_meV_per_atom": 15, "magnetic_order": "none"}, "notes_on_the_results": {"notes": ["The remaining notes are on the crystal's structure and ground state.", "Another structure of this formula, one from OQMD in space group P4/nmm, lies 8 meV per atom below the crystal."]}, "run_times": {"this_property": ["Our DFT code, r²SCAN single point with Bader charges (12 atoms, 270 k-points): 11 s on 16 vCPUs (AMD EPYC)."]}}